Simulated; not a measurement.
{"formula": "C14H18F4I2N2S2", "space_group": "P-1", "property": "electric field gradients and quadrupole couplings", "method": {"name": "r²SCAN+rVV10", "program": "dft", "known_error": "In our tests on 74 crystals, 83 quadrupole couplings of various elements lay typically 10% from the measured ones, and within 25% four times in five, though small ones can be far off."}, "notes": ["The gradients are for atoms at rest. Vzz is the tensor's principal value of largest size. A coupling is the size of eQVzz/h, for the isotope's tabulated quadrupole moment Q (Stone, IAEA, INDC(NDS)-0833, 2021). A site's number counts its element's sites in the structure's order.", "Spin–orbit coupling is left out, which can move the gradients at and beside I. In our tests it moved some heavy elements' by next to nothing, and Bi's in Bi₂Se₃ by over half.", "Our tests had no ²H, and no ¹⁴N in a molecule. Where water or a CH₃, NH₃ or NH₄ group turns, a measured coupling is an average, and can be far smaller.", "The remaining notes are on the crystal's structure and ground state.", "In a crystal of molecules, the gap in r²SCAN+rVV10 was typically 35 to 45% narrower than by G₀W₀ in our tests."], "structure": {"cell": {"a": 5.131, "b": 6.005, "c": 15.119, "alpha": 100.48, "beta": 95.95, "gamma": 99.8}, "sites": [["C", "2i", 0.0199, 0.0087, 0.3495], ["C", "2i", 0.249, 0.9768, 0.2957], ["C", "2i", 0.2605, 0.4613, 0.3922], ["C", "2i", 0.314, 0.578, 0.943], ["C", "2i", 0.4067, 0.6966, 0.0311], ["C", "2i", 0.4118, 0.3803, 0.9131], ["C", "2i", 0.4647, 0.3856, 0.3334], ["H", "2i", 0.0534, 0.1469, 0.626], ["H", "2i", 0.0979, 0.5078, 0.3511], ["H", "2i", 0.1445, 0.9522, 0.6933], ["H", "2i", 0.1811, 0.8341, 0.2374], ["H", "2i", 0.3525, 0.6108, 0.4454], ["H", "2i", 0.3681, 0.6513, 0.6233], ["H", "2i", 0.4107, 0.933, 0.3392], ["H", "2i", 0.4771, 0.1517, 0.2182], ["H", "2i", 0.4569, 0.4739, 0.6994], ["N", "2i", 0.3429, 0.1848, 0.2614], ["S", "2i", 0.1196, 0.238, 0.4494], ["I", "2i", 0.037, 0.6939, 0.8563], ["F", "2i", 0.3171, 0.887, 0.0653], ["F", "2i", 0.3383, 0.2614, 0.8273]], "relaxed_in": "r²SCAN+rVV10", "starting_structure": "a measured one from the Crystallography Open Database"}, "values": {"sites": {"C1": {"Vzz_1e21_V_per_m2": 2.21, "asymmetry": 0.29}, "C2": {"Vzz_1e21_V_per_m2": 2.19, "asymmetry": 0.48}, "C3": {"Vzz_1e21_V_per_m2": 2.32, "asymmetry": 0.36}, "C4": {"Vzz_1e21_V_per_m2": -1.38, "asymmetry": 0.04}, "C5": {"Vzz_1e21_V_per_m2": 4.05, "asymmetry": 0.57}, "C6": {"Vzz_1e21_V_per_m2": 4.18, "asymmetry": 0.54}, "C7": {"Vzz_1e21_V_per_m2": 2.2, "asymmetry": 0.42}, "H1": {"Vzz_1e21_V_per_m2": 2.77, "asymmetry": 0.03, "isotope": "2H", "quadrupole_coupling_size_MHz": 0.191, "highest_NQR_line_MHz": 0.145}, "H2": {"Vzz_1e21_V_per_m2": 2.73, "asymmetry": 0.02, "isotope": "2H", "quadrupole_coupling_size_MHz": 0.189, "highest_NQR_line_MHz": 0.143}, "H3": {"Vzz_1e21_V_per_m2": 2.75, "asymmetry": 0.02, "isotope": "2H", "quadrupole_coupling_size_MHz": 0.19, "highest_NQR_line_MHz": 0.144}, "H4": {"Vzz_1e21_V_per_m2": 2.68, "asymmetry": 0.05, "isotope": "2H", "quadrupole_coupling_size_MHz": 0.185, "highest_NQR_line_MHz": 0.141}, "H5": {"Vzz_1e21_V_per_m2": 2.69, "asymmetry": 0.03, "isotope": "2H", "quadrupole_coupling_size_MHz": 0.186, "highest_NQR_line_MHz": 0.141}, "H6": {"Vzz_1e21_V_per_m2": 2.51, "asymmetry": 0.05, "isotope": "2H", "quadrupole_coupling_size_MHz": 0.174, "highest_NQR_line_MHz": 0.132}, "H7": {"Vzz_1e21_V_per_m2": 2.58, "asymmetry": 0.05, "isotope": "2H", "quadrupole_coupling_size_MHz": 0.179, "highest_NQR_line_MHz": 0.136}, "H8": {"Vzz_1e21_V_per_m2": 3.5, "asymmetry": 0.14, "isotope": "2H", "quadrupole_coupling_size_MHz": 0.242, "highest_NQR_line_MHz": 0.19}, "H9": {"Vzz_1e21_V_per_m2": 2.68, "asymmetry": 0.05, "isotope": "2H", "quadrupole_coupling_size_MHz": 0.185, "highest_NQR_line_MHz": 0.142}, "N": {"Vzz_1e21_V_per_m2": -8.69, "asymmetry": 0.19, "isotope": "14N", "quadrupole_coupling_size_MHz": 4.3, "highest_NQR_line_MHz": 3.42}, "S": {"Vzz_1e21_V_per_m2": -26.1, "asymmetry": 0.57, "isotope": "33S", "quadrupole_coupling_size_MHz": 43.8, "highest_NQR_line_MHz": 23.1}, "I": {"Vzz_1e21_V_per_m2": 130, "asymmetry": 0.11, "Vzz_axis": "towards a neighbouring C", "isotope": "127I", "quadrupole_coupling_size_MHz": 2168, "highest_NQR_line_MHz": 649}, "F1": {"Vzz_1e21_V_per_m2": 28.1, "asymmetry": 0.15}, "F2": {"Vzz_1e21_V_per_m2": 28.1, "asymmetry": 0.13}}}, "ground_state": {"method": "r²SCAN+rVV10", "program": "dft", "energy_above_hull_meV_per_atom": 273, "magnetic_order": "none"}, "notes_on_the_results": {"notes": ["By Löwdin's projections, I's p orbital along the axis of Vzz holds 1.00 electrons, and the two across it 1.93 each on average. These counts move charge from anions to cations, so they compare only between sites with like neighbours, and to about 0.03 electron. In our tests such counts followed large changes of a gradient, but not always those of about 10%.", "The remaining notes are on the crystal's structure and ground state.", "Its volume ends 5% smaller than in the measured structure from which it began. The calculation leaves out thermal and zero-point expansion."]}, "run_times": {"this_property": ["r²SCAN+rVV10 single point with electric field gradients (42 atoms, 96 k-points): 22 s on 16 vCPUs (AMD EPYC).", "r²SCAN+rVV10 single point (42 atoms, 96 k-points): 33 s on 16 vCPUs (AMD EPYC).", "Together these used 15 vCPU-minutes."]}}